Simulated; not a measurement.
{"series": "RhF6* → RhF5* + F* on MnP-type RhSi(011)", "what_changes": "the layer that covers the face", "about": "These values are gathered from the members' own records, and the series may have further members that aren't given here. A pair of members is compared in the methods that have both. The methods disagree on it if two put it in opposite orders, each by more than any stated margin, and it's otherwise too close to tell if one is within that margin. Signs are counted likewise. A percentage is null where the mean size is within the margin. Agreement between methods doesn't show that they're right.", "quantities": [{"quantity": "the top above the free molecule, in eV", "methods_and_checks": ["Plane-wave PAW DFT. rev-vdW-DF2 made the structures and vibrations, from starts that learned potentials proposed, and r²SCAN+rVV10, optB88-vdW and RPBE are single points on those structures. optB88-vdW is close kin to rev-vdW-DF2, so their agreement shows little. RPBE has no dispersion, so it binds large fragments too weakly, to the slab and to each other. A star marks what is adsorbed. Energies are electronic, with no zero-point energy unless they say so. PET-MAD ran with D3 dispersion. A covered cell keeps its whole layer, and no barrier to getting through that is counted. Against 15 barriers of small molecules on Ru, Rh, Ir and NiAl, derived from measurements (three are those of functionals that match molecular beams, one of them RPBE), the mean absolute error was 0.41 eV (46% of the mean size) in rev-vdW-DF2, 0.50 (55%) in r²SCAN+rVV10, 0.35 (39%) in optB88-vdW and 0.16 (18%) in RPBE. On average rev-vdW-DF2 put the 7 from the gas 0.56 eV (77%) too low, the 5 splittings on the surface 0.29 eV (31%) too low and the 3 recombinations 0.28 eV (22%) too high. In rev-vdW-DF2, 29 differences between them of over 0.2 eV (0.87 on average) were 58% off, and 86% had the right sign. So rev-vdW-DF2 missed our pass mark (0.2 eV and 25%, with differences under 50% off and 85% right in sign). RPBE met it. Trends between faces are barely tested. No measured case had a halogen, a precursor or a large ligand, or was on Mo or a silicide. That check is of clean faces. Among spectators only two values were checked, water's binding among O on Ru and CO's barrier to burning among O on Rh (with 0.44 of a layer, against the measured 0.5), and the mean absolute error was 0.18 eV (20% of the mean size) in rev-vdW-DF2, 0.33 (37%) in r²SCAN+rVV10, 0.18 (21%) in optB88-vdW and 0.27 (30%) in RPBE. These are too few for a pass."], "members": [{"member": "none", "rev-vdW-DF2": -6.07, "r²SCAN+rVV10": -6.71, "optB88-vdW": -6.41, "RPBE": -5.2}, {"member": "N(CH3)2*, 6 in the cell, or 3.8 a nm²", "note": "Its own record lists doubts. ", "rev-vdW-DF2": -6.52, "r²SCAN+rVV10": -7.18, "optB88-vdW": -7.05, "RPBE": -5.18}, {"member": "CH3*, 12 in the cell, or 7.6 a nm²", "note": "Its own record lists doubts. ", "rev-vdW-DF2": -4.5, "r²SCAN+rVV10": -5.12, "optB88-vdW": -4.7, "RPBE": -2.36}, {"member": "Cl*, 12 in the cell, or 7.6 a nm²", "note": "Its own record lists doubts. ", "rev-vdW-DF2": -4.23, "r²SCAN+rVV10": -4.8, "optB88-vdW": -4.44, "RPBE": -2.16}, {"member": "I*, 12 in the cell, or 7.6 a nm²", "note": "Its own record lists doubts. ", "rev-vdW-DF2": -4.19, "r²SCAN+rVV10": -4.47, "optB88-vdW": -4.37, "RPBE": -2.37}, {"member": "F*, 16 in the cell, or 10.1 a nm²", "note": "Its own record lists doubts. ", "rev-vdW-DF2": -5.08, "r²SCAN+rVV10": -6.44, "optB88-vdW": -5.57, "RPBE": -3.54}, {"member": "H*, 20 in the cell, or 12.6 a nm²", "note": "Its own record lists doubts.", "rev-vdW-DF2": -5.15, "r²SCAN+rVV10": -5.64, "optB88-vdW": -5.26, "RPBE": -4.05}, {"member": "Si*, 20 in the cell, or 12.6 a nm²", "note": "In DFT a rough band between a minimum of the reactants and one of the products showed no saddle above both, so the top is the highest minimum on it. Its own record lists doubts. ", "rev-vdW-DF2": -7.79, "r²SCAN+rVV10": -8.54, "optB88-vdW": -8.14, "RPBE": -6.51}, {"member": "Rh*, 32 in the cell, or 20.2 a nm²", "note": "Its own record lists doubts.", "rev-vdW-DF2": -5.22, "r²SCAN+rVV10": -6.29, "optB88-vdW": -5.45, "RPBE": -4.03}], "agreement": {"margin": 0.05, "all methods but RPBE": {"on_each_member's_sign": {"agree": 9, "disagree": 0}, "on_each_pair's_order": {"agree": 33, "disagree": 2, "too_close_to_tell": 1}}, "all methods": {"on_each_member's_sign": {"agree": 9, "disagree": 0}, "on_each_pair's_order": {"agree": 30, "disagree": 3, "too_close_to_tell": 3}}, "r²SCAN+rVV10 against rev-vdW-DF2": {"on_each_member's_sign": {"agree": 9, "disagree": 0}, "on_each_pair's_order": {"agree": 33, "disagree": 2, "too_close_to_tell": 1}, "mean_difference": -0.716, "mean_absolute_difference_as_percent_of_the_mean_size": 13.2, "mean_absolute_difference_in_changes_between_members_as_percent_of_their_mean_size": 26.3}, "optB88-vdW against rev-vdW-DF2": {"on_each_member's_sign": {"agree": 9, "disagree": 0}, "on_each_pair's_order": {"agree": 33, "disagree": 2, "too_close_to_tell": 1}, "mean_difference": -0.293, "mean_absolute_difference_as_percent_of_the_mean_size": 5.4, "mean_absolute_difference_in_changes_between_members_as_percent_of_their_mean_size": 12.4}, "RPBE against rev-vdW-DF2": {"on_each_member's_sign": {"agree": 9, "disagree": 0}, "on_each_pair's_order": {"agree": 32, "disagree": 0, "too_close_to_tell": 4}, "mean_difference": 1.48, "mean_absolute_difference_as_percent_of_the_mean_size": 27.4, "mean_absolute_difference_in_changes_between_members_as_percent_of_their_mean_size": 38.7}}}]}